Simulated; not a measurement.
{"formula": "Cu5Au", "space_group": "Cm", "property": "orbital make-up of the electronic states", "method": {"name": "r²SCAN, with Löwdin's projections of the states", "program": "our DFT code", "known_error": "In our tests on 61 crystals, our DFT code and VASP agreed within 0.05 eV on a centre and 1 point on a share nine times in ten, but another choice of orbitals often changes a share by 10 to 60% of itself, and typically moves a centre by 0.1 eV, or by 0.3 for an early metal's d and 0.7 for a metal's p."}, "notes": ["Our DFT code projects the states on free atoms' orbitals, made orthogonal by Löwdin's method, and our own script averages over energy, so counts and shares are approximate.", "A shell's centre is the mean energy of the middle 80% of its filled states, over all its element's atoms, and its marks are the means around their 10% and 90% points. Its count includes its share of the bonds, so a formally empty shell has one too.", "Energies are from the Fermi level, and states are counted down to −12 eV. A shell may have gaps between its marks, so its centre is a mean and needn't be a level. Weight in a distant band can pull a mark far out, and the centre too.", "Densities of states are of both spins, and are converged to about 5%, except beside narrow peaks and in dips. Those at the Fermi level are averaged over about 0.1 eV, so beside a steep edge they take in its tail.", "These states are calculated without spin–orbit coupling, which would split Au 5d."], "caution": "Some of these results are doubtful; see the notes after them.", "values": {"filled_shells": {"Cu 3d": {"electrons_per_atom": 9.8, "centre_eV": -2.81, "lower_mark_eV": -4.4, "upper_mark_eV": -1.7}, "Au 5d": {"electrons_per_atom": 9.7, "centre_eV": -5.23, "lower_mark_eV": -6.8, "upper_mark_eV": -2.3}}, "states_at_the_fermi_level_per_eV_per_atom": 0.29, "mean_states_per_eV_per_atom_in_ranges_from_the_fermi_level": {"−1.5 to 0 eV": 0.34, "−0.3 to 0 eV": 0.3, "0 to 0.3 eV": 0.29, "0 to 1.5 eV": 0.26}, "shares_at_the_fermi_level_percent": {"Cu 3d": 27, "Au 5d": 5, "the rest": 67}, "states_at_the_fermi_level_per_eV_per_atom_of_its_element": {"Cu 3d": 0.097, "Au 5d": 0.093}}, "structure": {"cell": {"a": 9.605, "b": 2.678, "c": 6.131, "beta": 106.53}, "sites": [["Cu", "2a", 0, 0, 0], ["Cu", "2a", 0.0448, 0, 0.6166], ["Cu", "2a", 0.3268, 0, 0.6824], ["Cu", "2a", 0.6554, 0, 0.3527], ["Cu", "2a", 0.7035, 0, 0.9233], ["Au", "2a", 0.3718, 0, 0.2684]], "relaxed_in": "r²SCAN", "starting_structure": "a calculated one from the Alexandria database"}, "ground_state": {"method": "r²SCAN", "program": "our DFT code", "energy_above_hull_meV_per_atom": 47, "magnetic_order": "none"}, "notes_on_the_results": {"notes": ["Within 1.5 eV of the Fermi level the density of states, per eV and atom and averaged over about 0.1 eV, is highest (0.79) at the lower end of that range. Within 1.5 eV of the Fermi level it is lowest (0.24) at +1.30 eV.", "The rest of the states lies in shells that aren't named, such as most elements' outer s, or in no orbital, as between the atoms. At the Fermi level it is so large that the named shells are a poor description. Most metals' empty p shells aren't projected on, so their neighbours' counts and shares take in part of that weight.", "The remaining notes are on the crystal's structure and ground state.", "Another structure of this formula, one from Alexandria in space group Cmmm, lies 37 meV per atom below the crystal."]}, "run_times": {"this_property": ["Our DFT code, r²SCAN single point with density of states (6 atoms, 1,176 k-points, 6,875-point k-mesh for the density of states): 96 s on 16 vCPUs (Intel Xeon)."]}}